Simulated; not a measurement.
{"series": "Al(CH3)2* + RhCl(CO)2* → Al(CH3)2Cl* + Rh(CO)2*, on the clean faces of conductors", "what_changes": "the face", "about": "These values are gathered from the members' own records, and the series may have further members that aren't given here. A pair of members is compared in the methods that have both. The methods disagree on it if two put it in opposite orders, each by more than any stated margin, and it's otherwise too close to tell if one is within that margin. Signs are counted likewise. A percentage is null where the mean size is within the margin. Agreement between methods doesn't show that they're right.", "quantities": [{"quantity": "the reaction's energy, in eV", "methods_and_checks": ["Plane-wave PAW DFT. rev-vdW-DF2 made the structures and vibrations, from starts that learned potentials proposed, and r²SCAN+rVV10, optB88-vdW and RPBE are single points on those structures. optB88-vdW is close kin to rev-vdW-DF2, so their agreement shows little, and RPBE has no dispersion, so it binds large fragments too weakly. A star marks what is adsorbed. Each fragment is alone in its cell on a clean face, where a film that grows is crowded and rough. Energies are electronic, with no zero-point energy unless they say so. Against 9 binding energies of H, O and small molecules on Ru, Rh and Ir, derived from measurements, the mean absolute error was 0.33 eV (29% of the mean size) in rev-vdW-DF2, 0.49 (43%) in r²SCAN+rVV10, 0.33 (29%) in optB88-vdW and 0.29 (25%) in RPBE. In rev-vdW-DF2, all of them were too strong. RPBE's error is mostly that of NH₃ and two alkanes, which it binds too weakly or not at all. In rev-vdW-DF2, 7 differences between them of over 0.2 eV (0.61 on average) were 25% off, and 100% had the right sign. So rev-vdW-DF2 missed our pass mark (0.2 eV and 25%, with differences under 50% off and 85% right in sign). Trends between faces are barely tested. No measured case had a halogen, a precursor or a large ligand, or was on Mo or a compound. In all 26 whole reactions that were checked against tabulated enthalpies (of metal halides, carbonyls and RuO₄), all four methods put the way from the gaseous precursor to the film too far uphill, by a mean 1.6 to 1.9 eV a molecule (47% to 57% of the mean size). Their spread doesn't show this error, and how it's shared among the steps is unknown."], "members": [{"member": "Rh(100)", "rev-vdW-DF2": -0.26, "r²SCAN+rVV10": -0.27, "optB88-vdW": -0.29, "RPBE": -0.3}, {"member": "Rh(111)", "note": "Rh(CO)2* has a ligand that touches its Rh only by another atom than the usual C, which is 2.59 Å away.", "rev-vdW-DF2": 0.04, "r²SCAN+rVV10": -0.06, "optB88-vdW": 0.09, "RPBE": 0.13}, {"member": "Rh(211)", "rev-vdW-DF2": 0.04, "r²SCAN+rVV10": 0.13, "optB88-vdW": -0.1, "RPBE": -0.45}, {"member": "RhAl(110)", "rev-vdW-DF2": -0.81, "r²SCAN+rVV10": -0.76, "optB88-vdW": -0.88, "RPBE": -0.87}], "agreement": {"margin": 0.05, "all methods but RPBE": {"on_each_member's_sign": {"agree": 2, "disagree": 2}, "on_each_pair's_order": {"agree": 5, "disagree": 1}}, "all methods": {"on_each_member's_sign": {"agree": 2, "disagree": 2}, "on_each_pair's_order": {"agree": 4, "disagree": 2}}, "r²SCAN+rVV10 against rev-vdW-DF2": {"on_each_member's_sign": {"agree": 2, "disagree": 0, "too_close_to_tell": 2}, "on_each_pair's_order": {"agree": 5, "disagree": 0, "too_close_to_tell": 1}, "mean_difference": 0.0075, "mean_absolute_difference_as_percent_of_the_mean_size": 21.7, "mean_absolute_difference_in_changes_between_members_as_percent_of_their_mean_size": 22.1}, "optB88-vdW against rev-vdW-DF2": {"on_each_member's_sign": {"agree": 2, "disagree": 0, "too_close_to_tell": 2}, "on_each_pair's_order": {"agree": 5, "disagree": 0, "too_close_to_tell": 1}, "mean_difference": -0.0475, "mean_absolute_difference_as_percent_of_the_mean_size": 25.2, "mean_absolute_difference_in_changes_between_members_as_percent_of_their_mean_size": 21.4}, "RPBE against rev-vdW-DF2": {"on_each_member's_sign": {"agree": 2, "disagree": 0, "too_close_to_tell": 2}, "on_each_pair's_order": {"agree": 4, "disagree": 1, "too_close_to_tell": 1}, "mean_difference": -0.125, "mean_absolute_difference_as_percent_of_the_mean_size": 59.1, "mean_absolute_difference_in_changes_between_members_as_percent_of_their_mean_size": 61.8}}}, {"quantity": "the barrier, as the rise from the reactants to the highest of them, the top and the products, in eV", "methods_and_checks": ["Plane-wave PAW DFT. rev-vdW-DF2 made the structures and vibrations, from starts that learned potentials proposed, and r²SCAN+rVV10, optB88-vdW and RPBE are single points on those structures. optB88-vdW is close kin to rev-vdW-DF2, so their agreement shows little, and RPBE has no dispersion, so it binds large fragments too weakly. A star marks what is adsorbed. Each fragment is alone in its cell on a clean face, where a film that grows is crowded and rough. Energies are electronic, with no zero-point energy unless they say so. Against 15 barriers of small molecules on Ru, Rh, Ir and NiAl, derived from measurements (three are those of functionals that match molecular beams, one of them RPBE), the mean absolute error was 0.41 eV (46% of the mean size) in rev-vdW-DF2, 0.50 (55%) in r²SCAN+rVV10, 0.35 (39%) in optB88-vdW and 0.16 (18%) in RPBE. On average rev-vdW-DF2 put the 7 from the gas 0.56 eV (77%) too low, the 5 splittings on the surface 0.29 eV (31%) too low and the 3 recombinations 0.28 eV (22%) too high. In rev-vdW-DF2, 29 differences between them of over 0.2 eV (0.87 on average) were 58% off, and 86% had the right sign. So rev-vdW-DF2 missed our pass mark (0.2 eV and 25%, with differences under 50% off and 85% right in sign). RPBE met it. Trends between faces are barely tested. No measured case had a halogen, a precursor or a large ligand, or was on Mo or a silicide. In all 26 whole reactions that were checked against tabulated enthalpies (of metal halides, carbonyls and RuO₄), all four methods put the way from the gaseous precursor to the film too far uphill, by a mean 1.6 to 1.9 eV a molecule (47% to 57% of the mean size). Their spread doesn't show this error, and how it's shared among the steps is unknown."], "members": [{"member": "Rh(100)", "rev-vdW-DF2": 0.34, "r²SCAN+rVV10": 0.38, "optB88-vdW": 0.33, "RPBE": 0.44}, {"member": "Rh(111)", "note": "Rh(CO)2* has a ligand that touches its Rh only by another atom than the usual C, which is 2.59 Å away.", "rev-vdW-DF2": 0.39, "r²SCAN+rVV10": 0.5, "optB88-vdW": 0.3, "RPBE": 0.29}, {"member": "Rh(211)", "note": "Further bonds part past its top.", "rev-vdW-DF2": 0.2, "r²SCAN+rVV10": 0.23, "optB88-vdW": 0.16, "RPBE": 0.35}, {"member": "RhAl(110)", "rev-vdW-DF2": 0.3, "r²SCAN+rVV10": 0.46, "optB88-vdW": 0.1, "RPBE": 0.13}], "agreement": {"margin": 0.05, "all methods but RPBE": {"on_each_member's_sign": {"agree": 4, "disagree": 0}, "on_each_pair's_order": {"agree": 2, "disagree": 2, "too_close_to_tell": 2}}, "all methods": {"on_each_member's_sign": {"agree": 4, "disagree": 0}, "on_each_pair's_order": {"agree": 1, "disagree": 4, "too_close_to_tell": 1}}, "r²SCAN+rVV10 against rev-vdW-DF2": {"on_each_member's_sign": {"agree": 4, "disagree": 0}, "on_each_pair's_order": {"agree": 3, "disagree": 0, "too_close_to_tell": 3}, "mean_difference": 0.085, "mean_absolute_difference_as_percent_of_the_mean_size": 27.6, "mean_absolute_difference_in_changes_between_members_as_percent_of_their_mean_size": 75.4}, "optB88-vdW against rev-vdW-DF2": {"on_each_member's_sign": {"agree": 4, "disagree": 0}, "on_each_pair's_order": {"agree": 3, "disagree": 1, "too_close_to_tell": 2}, "mean_difference": -0.085, "mean_absolute_difference_as_percent_of_the_mean_size": 27.6, "mean_absolute_difference_in_changes_between_members_as_percent_of_their_mean_size": 101.6}, "RPBE against rev-vdW-DF2": {"on_each_member's_sign": {"agree": 4, "disagree": 0}, "on_each_pair's_order": {"agree": 2, "disagree": 2, "too_close_to_tell": 2}, "mean_difference": -0.005, "mean_absolute_difference_as_percent_of_the_mean_size": 42.3, "mean_absolute_difference_in_changes_between_members_as_percent_of_their_mean_size": 190.2}}}]}